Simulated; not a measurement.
{"step": "SiF2I2* → SiF2I* + I*", "face": "C49-TiSi₂(021)", "about": "Part of a network of reactions for the thermal atomic layer deposition of TiSi2 on itself. The slab was cut from the crystal at rev-vdW-DF2's lattice (a = 3.537, b = 13.585, c = 3.572 Å), and is 8.6 Å thick, with its lowest 56% of atoms held and Si outermost. In rev-vdW-DF2 it had the lowest surface energy, by only 0.1%, of 34 endings of 9 low-index faces that aren't polar, each in its smallest cell, at chemical potentials midway between those of the film's equilibria with its two neighbouring solids. In rev-vdW-DF2's tests of this slab with Cl, CO and an adatom, a finer k-mesh than the energies' moved an energy of adsorption by up to 0.010 eV (0.7%), a wider cell (where the site was the same) by 0.01 eV (0.8%), and more held layers by 0.04 eV (3.3%), where the percentages are of those energies' mean size. By rev-vdW-DF2's static energies this ending would take up more Si even at the film's Si-poor limit, so a lone fragment here binds to a face that would probably be partly covered. The solid TiSi2 of a cycle's reactions is the usual form, against which this one's static energy is -0.015 eV an atom in rev-vdW-DF2. The film is taken to be this form of the crystal, though it may grow in another, or be amorphous.", "method": "Plane-wave PAW DFT in our DFT code. rev-vdW-DF2 made the structures and vibrations, from starts that learned potentials proposed, and r²SCAN+rVV10, optB88-vdW and RPBE are single points on those structures. optB88-vdW is close kin to rev-vdW-DF2, so their agreement shows little, and RPBE has no dispersion, so it binds large fragments too weakly. A star marks what is adsorbed. Each fragment is alone in its cell on a clean face, where a film that grows is crowded and rough. Energies are electronic, with no zero-point energy unless they say so. The slab is Ti30Si60, with its lowest 50 atoms held, in a cell of 1.36 nm² by 27.5 Å, with a dipole correction. Its k-mesh is 2×2 shifted for structures and 3×3 for energies, which are extrapolated from a Gaussian smearing of 0.2 eV. Each energy had a search for lower electronic states. rev-vdW-DF2's also tested for a magnet, and the other methods have spin only where it found one. Wavenumbers are with the slab held still, so by the reduced mass the stretch of a bond to one of its atoms is too low, by up to about half where that atom is much the lighter. Reactants and products are each at their lowest found, and apart, from runs that aren't among those timed here. For a metal complex that any cycle doses, a whole silane, H2, O2, O3 and N2O, that is only among the forms in which it lands from the gas. Free molecules and solids were relaxed in rev-vdW-DF2 too, in cells and meshes of their own, and each method has one cutoff for them and the slab. Atoms count as bonded within 1.22 times the sum of their covalent radii plus 0.1 Å, and hollows of different stacking aren't told apart.", "search": "The learned potential PET-MAD began 18 scans and 40 guesses with the bonds half made, and refined the lowest, which it also tried at 24 other places. Another learned potential climbed from 32 copies of the lowest tops. DFT tried 4 of the lowest paths, and a lower one may exist. Moves between sites and conformers are taken to be faster than the step. One calculator jumped between all these structures, which is the likely cause of any warning on its trajectory's energy.", "known_errors": ["Against 15 barriers of small molecules on Ru, Rh, Ir and NiAl, derived from measurements (three are those of functionals that match molecular beams, one of them RPBE), the mean absolute error was 0.41 eV (46% of the mean size) in rev-vdW-DF2, 0.50 (55%) in r²SCAN+rVV10, 0.35 (39%) in optB88-vdW and 0.16 (18%) in RPBE. On average rev-vdW-DF2 put the 7 from the gas 0.56 eV (77%) too low, the 5 splittings on the surface 0.29 eV (31%) too low and the 3 recombinations 0.28 eV (22%) too high. In rev-vdW-DF2, 29 differences between them of over 0.2 eV (0.87 on average) were 58% off, and 86% had the right sign. So rev-vdW-DF2 missed our pass mark (0.2 eV and 25%, with differences under 50% off and 85% right in sign). RPBE met it. Trends between faces are barely tested. No measured case had a halogen, a precursor or a large ligand, or was on Mo or a silicide.", "A random 162 steps were searched again on PET-MAD alone, about three times as hard and from another seed. In rev-vdW-DF2 its top was over 0.1 eV lower (about 14% of a typical barrier) in 24, and that much higher in 11. Only 10 of the lower ones were converged saddles that lead to the products, and those were at most 0.5 eV lower.", "As a test of the program alone, VASP made r²SCAN+rVV10 single points on the same structures for 1099 steps of smaller fragments without spin. Its barriers differed from our DFT code's by a mean 0.004 eV (0.6% of their mean size), and by at most 0.03."], "outcome": "The top is a saddle that was converged on DFT's forces, with a negative curvature along its mode. DFT relaxations from its two sides gave the structures before and after it. Those could stop at 0.05 eV/Å, so either may be a shelf and no true minimum.", "top_above_the_reactants_eV": {"rev-vdW-DF2": 0.09, "r²SCAN+rVV10": 0.24, "optB88-vdW": 0.16, "RPBE": 0.41, "range": "0.32 eV, 142% of their mean size (0.15 eV without RPBE)"}, "top_above_the_free_molecule_eV": {"rev-vdW-DF2": -0.35, "r²SCAN+rVV10": -0.21, "optB88-vdW": -0.39, "RPBE": 0.63, "range": "1.02 eV, 258% of their mean size (0.18 eV without RPBE)", "signs": "differ, but only by RPBE's"}, "reaction_energy_eV": {"rev-vdW-DF2": -1.44, "r²SCAN+rVV10": -1.58, "optB88-vdW": -1.36, "RPBE": -1.06, "range": "0.52 eV, 38% of their mean size (0.22 eV without RPBE)", "signs": "agree"}, "rates": {"about": "By transition-state theory, at kT/h over the highest in free energy of the top and the two sides, with no tunnelling, diffusion or count of equivalent paths. Where two fragments meet, a constant is per site, and is to be multiplied by both coverages. The adsorbate's atoms vibrate harmonically on a rigid slab, with imaginary modes and those under 50 cm⁻¹ raised to that, which understates the entropy of what is loosely bound.", "°C": [200, 300, 400], "forward": {"rev-vdW-DF2_zero_point_change_to_the_top_eV": -0.03, "rev-vdW-DF2_prefactor_over_the_top_at_300_°C_per_s": "3.8e+12", "log10_rate_constant_per_s": {"rev-vdW-DF2": [11.8, 12.0, 12.1], "r²SCAN+rVV10": [10.3, 10.7, 11.0], "optB88-vdW": [11.1, 11.4, 11.6], "RPBE": [8.5, 9.2, 9.7], "range": [3.3, 2.8, 2.4], "range_without_RPBE": [1.5, 1.3, 1.1]}}, "backward": {"rev-vdW-DF2_zero_point_change_to_the_top_eV": -0.02, "rev-vdW-DF2_prefactor_over_the_top_at_300_°C_per_s": "5.1e+12", "log10_rate_constant_per_s": {"rev-vdW-DF2": [-3.5, -0.6, 1.4], "r²SCAN+rVV10": [-6.5, -3.1, -0.7], "optB88-vdW": [-3.3, -0.5, 1.5], "RPBE": [-2.8, -0.1, 1.9], "range": [3.7, 3.0, 2.6], "range_without_RPBE": [3.2, 2.6, 2.2]}}, "from_the_gas": {"about": "Of an ideal gas that is trapped at every collision, and then either leaves or takes this step, on 15 sites a nm².", "collisions_per_site_and_s_at_10_Pa": [4500.0, 4100.0, 3800.0], "log10_chance_per_collision": {"rev-vdW-DF2": [-1.2, -1.6, -1.9], "r²SCAN+rVV10": [-2.6, -2.8, -2.9], "optB88-vdW": [-0.8, -1.3, -1.6], "RPBE": [-11.6, -10.2, -9.3], "range": [10.8, 8.9, 7.7], "range_without_RPBE": [1.8, 1.5, 1.3]}}}, "in_rev-vdW-DF2": {"apart": {"SiF2I2*": "no bond to the slab", "SiF2I*": "Si to 1 Si", "I*": "I to 1 Si and 1 Ti"}, "along_the_path": {"before": {"eV_against_the_top_on_the_structures_mesh": -0.08, "parting_Si2–I5_Å": 2.55, "bonded": "I to 1 Si and 1 Ti"}, "top": {"eV_against_the_top_on_the_structures_mesh": 0.0, "parting_Si2–I5_Å": 2.7, "bonded": "I to 1 Si and 1 Ti"}, "after": {"eV_against_the_top_on_the_structures_mesh": -1.25, "parting_Si2–I5_Å": 4.25, "bonded": "Si to 1 Si; I to 1 Si and 1 Ti"}}, "at_the_top": {"bonds_to_the_slab_Å": {"I5–Ti(s)": [2.87], "I5–Si(s)": [2.88]}, "own_bonds_Å": {"F1–Si2": 1.61, "Si2–F3": 1.61, "Si2–I4": 2.49, "Si2–I5": 2.7}, "bader_charge_e": -0.28, "bader_charges_e": {"F1": -0.86, "Si2": 2.09, "F3": -0.85, "I4": -0.41, "I5": -0.26}, "work_function_eV": {"clean": 4.95, "with_it": 5.25}, "d_band_centre_of_the_bonded_atoms_when_clean_eV": 1.01, "largest_move_of_a_slab_atom_Å": 0.23, "wavenumbers_cm-1": "60i 11 22 38 47 58 88 106 120 144 181 328 373 798 856", "structure_Å": "F1 0.00 0.00 3.19; Si2 0.98 -1.28 3.17; F3 0.82 -1.90 4.64; I4 3.36 -0.54 3.04; I5 0.19 -3.45 1.77; Ti(s) 0.99 -3.00 -0.95; Si(s) -0.77 -5.09 -0.39"}}, "notes": ["SiF2I2* is taken as it lands from the gas, with no full bond from its Si to the slab. A form with one may be much lower, and may be the one in which it lands on another face.", "In RPBE the reactant lies above the free molecule at this structure, so that method's rates here mean little."], "doubts": ["Some of these results are doubtful; see the notes after them."], "notes_on_the_results": {"doubts": ["SiF2I* has a pose 0.14 eV lower in rev-vdW-DF2 that counts as broken, though its Si–I distance is only 3.43 Å, so its energy depends on where a bond is taken to end."]}, "run_times": ["a search for a fragment's poses with the learned potential PET-MAD (95 atoms): 759 s on 16 vCPUs (Intel Xeon).", "a search for a step's saddles with the learned potential PET-MAD (95 atoms): 1,678 s on 16 vCPUs (AMD EPYC).", "rev-vdW-DF2 search for a saddle and its ends in our DFT code, with the learned potential PET-MAD choosing the steps, 2 runs (95 atoms): 682 to 1,485 s each on 16 vCPUs (AMD EPYC, Intel Xeon).", "rev-vdW-DF2 relaxation of a slab in our DFT code (90 atoms): 52 s on 16 vCPUs (Intel Xeon).", "rev-vdW-DF2 single point on a slab in our DFT code, with a search for lower electronic states, 3 runs (90 to 95 atoms): 22 to 443 s each on 16 vCPUs (AMD EPYC).", "r²SCAN+rVV10 single point on a slab in our DFT code, with a search for lower electronic states, 2 runs (90 to 95 atoms): 124 to 405 s each on 16 vCPUs (AMD EPYC, Intel Xeon).", "optB88-vdW single point on a slab in our DFT code, with a search for lower electronic states, 2 runs (90 to 95 atoms): 68 to 130 s each on 16 vCPUs (Intel Xeon).", "RPBE single point on a slab in our DFT code, with a search for lower electronic states, 2 runs (90 to 95 atoms): 38 to 40 s each on 16 vCPUs (AMD EPYC).", "searches for saddles and their ends with a learned potential, and not DFT (95 atoms): 19 s on one shared H100.", "rev-vdW-DF2 force constants of an adsorbate by finite differences in our DFT code (95 atoms): 378 s on 16 vCPUs (AMD EPYC)."]}